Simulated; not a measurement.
{"formula": "Ba2ZnGe2O7", "space_group": "P-42_1m", "property": "point defect", "of": {"defect": "Al on Zn's site"}, "method": {"name": "HSE06 supercell at one k-point, with the atoms held where r²SCAN left them after a search in PBEsol, and corrected for its size", "program": "VASP 6.6.1, with our DFT code for the band gap and the permittivities, and pydefect 0.10.1 for the correction", "known_error": "Twenty donors' levels were 0.13 eV from measured ones on average, but the eight deeper than 0.1 eV were 0.3 off and the worst 1.2."}, "notes": ["Charges from +1 to −1 were calculated, in a supercell of 48 atoms whose images lie 10.1 Å apart. There, at one mean-value k-point, away from Γ, VASP relaxed ten defect structures with PBEsol, and then, with r²SCAN, the best at each charge that the defect held. A relaxation stops, often at its first step in the second functional, once it is predicted to gain under 4 meV more in the first or 8 meV in the second, and that gain is counted. One that runs out of steps may have up to 50 meV left. The size correction (after Kumagai and Oba) uses a static permittivity of 7.9 to 9.5 by axis.", "Only the nearest neighbours are listed, so longer bonds may be left out.", "The remaining notes are on the crystal's structure and ground state.", "The gap in r²SCAN is typically 20 to 30% too narrow, by our tests."], "caution": "Some of these results are doubtful; see the notes after them.", "values": {"host_band_gap_eV": 5.04, "stable_charges": null, "transition_levels": [{"charges": "+1/-1", "above_valence_band_eV": null, "below_conduction_band_eV": null}]}, "structure": {"cell": {"a": 8.364, "c": 5.574}, "sites": [["Ba", "4e", 0.1652, 0.6652, 0.4924], ["Zn", "2a", 0, 0, 0], ["Ge", "4e", 0.3587, 0.8587, 0.0387], ["O", "2c", 0, 0.5, 0.8421], ["O", "4e", 0.3614, 0.8614, 0.7295], ["O", "8f", 0.0798, 0.183, 0.8134]], "relaxed_in": "r²SCAN", "starting_structure": "a calculated one from the Materials Project"}, "ground_state": {"method": "r²SCAN", "program": "our DFT code", "energy_above_hull_meV_per_atom": 0, "magnetic_order": "none"}, "notes_on_the_results": {"notes": ["VASP then ran HSE06 on three of the defect's structures and on the perfect cell, with the atoms held. Those are the states that were stable in r²SCAN or might become so, and the hybrid hasn't tested any other charge. The valence-band top is the perfect cell's highest level, moved by r²SCAN's step from its k-point to the true top, and the gap of 5.0 eV is HSE06's by our DFT code.", "As the Fermi level rises through the gap, the defect's charge seems to go from +1 to −1. (+1/−1) isn't settled: at a charge of 0, the study in r²SCAN, with self-interaction taken out, traps its electron, and the hybrid binds it less than that study does, and by under 0.6 eV if at all, on a structure from that study. Whatever that state's energy, the charges +1 and −1 cross 4.59 eV above the valence-band top and 0.45 eV below the conduction-band bottom, so the donor level is at least that deep. The charge of −1 may not be stable at all, since the state at a charge of 0 may lie lower.", "Counting from the valence-band top, the study from r²SCAN's energies, in the same gap, has (+1/0) at 4.34 eV; (0/−1) unsettled at 4.55 eV. That study's energy at a charge of 0 isn't plain r²SCAN's, whose self-interaction tends to spread a carrier. The trapped electron's energy is taken from its orbital, as calculated in the same structure without that carrier. Not all of that study's levels are settled.", "At a charge of +1, it has 4 O at 1.79 Å, where Zn had 4 O at 1.97 Å. At a charge of −1, it has 4 O at 1.72 to 1.83 Å, where Zn had 4 O at 1.97 Å, and lies 0.3 Å off the site, and one O atom has moved 1.3 Å off its site.", "With self-interaction taken out, the study in r²SCAN traps an electron 0.70 eV from the conduction-band bottom, at a charge of 0. Methods can differ by half an eV or more on such a carrier, even on one structure.", "At a charge of −1 the extra electrons spread widely from each of the search's usual starting structures that settled in PBEsol, whose conduction band lies too low. So three distorted starting structures were relaxed again at a k-point where that band lies 0.70 eV higher. The lowest structure that kept those electrons localised was relaxed in r²SCAN at the usual k-point, and kept them there too.", "These further numbers aren't settled. A state at a charge of 0 isn't counted, since a carrier is bound less than in r²SCAN with its self-interaction taken out. If it is counted, then by HSE06's own states, at +1, 0 and −1, (+1/0) lies 0.09 eV inside the conduction band.", "HSE06 often makes so wide a gap too narrow, by a few tenths of an eV or, in the widest, by over 2 eV, so levels may lie further from one edge or both than is given, and one just inside the true gap may be missed."]}, "run_times": {"this_property": ["Our DFT code, r²SCAN single point (24 atoms, 24 k-points): 20 s on 4 vCPUs (AMD EPYC).", "Our DFT code, HSE06 single point (24 atoms, 16 k-points): 74 s on 16 vCPUs (AMD EPYC).", "Our DFT code, r²SCAN single point with band energies (24 atoms, 54 k-points, bands at 4 k-points): 30 s on 4 vCPUs (AMD EPYC).", "Our DFT code, r²SCAN DFPT Γ-point phonons, permittivity and Born charges with their ground state (24 atoms, 24 k-points, further k-points of its own for the field's response): 79 s on 16 vCPUs (AMD EPYC).", "pydefect, finite-size charge corrections, 15 runs: 2 to 3 s each on 4 vCPUs (AMD EPYC), summing to 35 s.", "Its runs, timed or not, include those on the perfect crystal, and the semilocal search for the defect's structures."]}}